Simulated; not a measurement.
{"formula": "NbCuAl", "space_group": "I4mm", "property": "optical response and colour of a metal", "method": {"name": "r²SCAN", "program": "dft", "known_error": "In our tests on 21 metals, its reflectance near 633 nm missed the measured one by 4 percentage points in the median, but by 19 to 28 in copper, TiN and AuAl₂, and in an earlier test by 38 in VN."}, "notes": ["The spectrum is that of independent particles, without local fields or spin–orbit coupling. The free electrons' damping isn't calculated, but taken as 0.1 eV. The transitions between bands are smeared by 0.1 eV, and their lifetimes, which would smooth peaks and dips, are left out.", "A reflectance is a flat surface's at normal incidence, and the colour is that of its mirror reflection in daylight. They and ε are means over polarisations. The film is free-standing and has that mean ε, and the sunlight is AM1.5G. The sphere is far smaller than the wavelength, and a value for a range is a mean over photon energy. The dip is the lowest clear local minimum from 390 to 750 nm, and its place is only rough.", "r²SCAN puts the filled d bands of Cu too high, so any transitions from them begin too low, in a true metal by some tenths of an eV.", "The lowest plasmon is taken as the first energy at which ε₁ rises through zero with an ε₂ under 2, or under 5 if that zero is sharp. The strongest peak of energy loss can lie far higher. Over 8 eV ε₁ often grazes zero, so the plasmon can be many eV wide, and another zero could have counted. Its energy hasn't been tested against measurement."], "values": {"unscreened_plasma_energy_of_free_electrons_eV": 4.64, "least_unscreened_plasma_energy_over_polarisations_eV": 2.57, "polarisation_of_plasmon_and_onset": "across c", "lowest_plasmon_eV": 17.62, "interband_onset_eV": null, "reflectance_percent": {"450 nm": 52, "550 nm": 47, "633 nm": 52, "650 nm": 53}, "permittivity_at_633_nm": {"ε1": 1.1, "ε2": 20}, "dip_in_reflectance": {"wavelength_nm": 530, "reflectance_percent": 46}, "interband_ε2": {"0.5 eV": 20, "0.75 eV": 29, "1 eV": 37, "1.25 eV": 35, "1.5 eV": 29, "2 eV": 19, "3 eV": 23, "5 eV": 11}, "colour_CIELAB": {"L*": 75, "a*": 5, "b*": -3, "C*": 6}, "sunlight_absorbed_by_an_opaque_piece_percent": 43, "daylight_through_a_10_nm_film_percent": 25, "width_of_hyperbolic_range_eV": 0.09, "absorption_of_a_small_sphere_in_water_um2_per_um3": {"400 to 700 nm": 11, "700 to 1350 nm": 4.5}, "mean_interband_ε2_from_800_to_2500_nm": 32}, "structure": {"cell": {"a": 2.882, "c": 10.606}, "sites": [["Nb", "2a", 0, 0, 0], ["Cu", "2a", 0, 0, 0.324], ["Al", "2a", 0, 0, 0.6866]], "relaxed_in": "r²SCAN", "starting_structure": "a calculated one from the Alexandria database"}, "ground_state": {"method": "r²SCAN", "program": "dft", "energy_above_hull_meV_per_atom": 106, "magnetic_order": "none"}, "notes_on_the_results": {"notes": ["The free electrons' plasma energy is 4.64 eV (5.4 across c and 2.6 along c). The plasmon is given for light polarised across c, where the crystal conducts best. That polarisation's ε₁ first rises through zero at 0.86 eV, but with an ε₂ of 29 that is too damped to count as a plasmon. The lowest zero that is sharp, or has little loss, is the plasmon at 17.62 eV.", "Up to 8 eV, the mean ε₂ of the transitions between bands has local peaks of 39 at 1.1 eV and 23 at 3.0 eV. For light polarised across c, the ε₂ of the transitions between bands is already over 1 at 0.3 eV, the lowest energy that is looked at, so no onset is given. A clear window, in which it stays under 1 just above the plasmon, is looked for only where the plasmon lies under 5 eV.", "The absorption of a small sphere of it in water has no strong, clear peak between 0.5 and 5 eV, but rises to 47 μm² per μm³ by 5 eV. The sphere's plasmon needs ε₁ near −3.5 and a small ε₂.", "From 0.47 eV to 0.56 eV the crystal is hyperbolic: ε₁ is negative for one polarisation and positive for another, and in both larger in size than ε₂. The loss matters least at 0.52 eV, where ε is −62 + 37i across c and 36 + 34i along c. Its lower end is set by the positive ε₁, and just beyond it ε is 30 + 31i along c. Its upper end is set by the positive ε₁, and just beyond it ε is 38 + 38i along c.", "The remaining notes are on the crystal's structure and ground state.", "The crystal lies 106 meV per atom above another structure of this formula, one from our own calculations in space group Cmcm."]}, "run_times": {"this_property": ["r²SCAN single point with independent-particle optics (3 atoms, 1,600 k-points, 38 bands, k·p interpolation between the k-points): 59 s on 4 vCPUs (Intel Xeon)."]}}